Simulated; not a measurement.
{"material": "amorphous Ga₂Hf₂O₇ on Si₃Ge", "family": "amorphous insulators on silicon, germanium and other cubic channels", "design": {"channel": "Si3Ge", "host": "Hf", "guest": "Ga", "share": 0.5, "nitrogen": 0}, "what": "one periodic stack of amorphous Ga₂Hf₂O₇ and Si₃Ge(001), with two interfaces", "formula": "Ga22Hf22Ge24O93Si64", "method": "A stack is periodic, with two abrupt interfaces on Si₃Ge(001), and has no native oxide, interlayer, hydrogen or fixed charge. The insulator has just enough extra anions to take the electrons of the faces' cut bonds. The channel is an unstrained, ordered cell of eight atoms, and not a random alloy. The insulator was melted and quenched between the faces by the learned potential PET-MAD, with every mass set to 25 u, under restraints that keep the channel whole, its back bonds free of anions, the anions apart and the film unpolarised. Then r²SCAN relaxed it for up to about eight steps at one k-point, with the channel's inner planes held, and lined up the two sides by the potentials at their atoms. The insulator's edges are medians over 6 cells of the glass alone, which PET-MAD quenched and r²SCAN relaxed. They are from PBE0 with 1/ε∞ of exact exchange, in one snapshot of PET-MAD's zero-point and 300 K vibrations. The channel's edges are HSE06's at r²SCAN's lattice, with the valence edge raised as spin–orbit coupling raises r²SCAN's. The code is our DFT code, but for the channel's lattice and spin–orbit shift and the glass's ε∞, which are VASP's.", "check_against_measurements": {"summary": "This method failed its check, against internal photoemission from one group on 12 channels and photoemission from seven groups on silicon. Between channels, a change in the insulator's conduction edge over the channel's valence edge was 0.68 eV off (root mean square), where 0.5 was allowed and predicting no change gives 0.70. A change of insulator was 0.69 eV off for electrons, against 0.64, and 0.87 for holes, against 0.92. Without silica, both were about twice as far off as predicting no change. Against internal photoemission, the conduction edges of insulators other than silica lay 0.5 eV too low on silicon, on average, and 0.5 eV too high on germanium. Barriers for holes were 0.7 eV too high on average, and Al₂O₃'s and HfO₂'s on silicon 0.9 to 2.3 eV too high. Nine of the alloy channels weren't compared, SiGe among them. The channel's gap, which the barrier for electrons subtracts, is unchecked, as are the density, the permittivity and the bonds.", "properties": {}}, "caveats": ["The potential feels no long-range field, and it sets where the ions near the interface end up, and so the interface's dipole. Melting eight pairs again in r²SCAN moved their mean barriers by up to 0.7 eV, and the standard errors leave that out.", "A stack has a gap if r²SCAN gives it over 0.3 eV at its one k-point. The others are averaged in, and the mean is unsound if they are the majority.", "By our own rule, a cell is partly crystallised if its cations' strongest Bragg peak is over half a perfect crystal's. Glassy ones have 0.15 to 0.4 of it, and some lie between.", "The hybrid's gaps of these glasses can miss those of real films by about 2 eV either way. Silica's is 9.9 eV against a measured 8.9 (Afanas'ev and Stesmans, 2000)."], "against_photoemission": "This very pair wasn't compared. In the check's Al₂Hf₂O₇ on Si, the insulator's conduction edge over the channel's valence edge is 0.76 eV below one group's measured value, and the barrier for holes is 1.77 eV above one group's measured value. In the check's HfO₂ on Si, the insulator's conduction edge over the channel's valence edge is 0.65 eV below the median of 3 series of measurements (whose values span 0.1 eV), and the barrier for holes is 1.12 eV above the median of 6 series of measurements (whose values span 0.6 eV). In the check's Hf₀.₇Si₀.₃O₂ on Si, the insulator's conduction edge over the channel's valence edge is 0.37 eV below the median of 2 series of measurements (whose values span 0.5 eV), and the barrier for holes is 1.20 eV above the median of 2 series of measurements (whose values span 0.6 eV). In the check's Hf₀.₉Si₀.₁O₂ on Si, the insulator's conduction edge over the channel's valence edge is 0.25 eV below one group's measured value, and the barrier for holes is 0.63 eV above one group's measured value. This design may miss by another amount.", "this_stack": {"electron_barrier_ev": 1.885, "hole_barrier_ev": 2.796, "r2scan_gap_at_one_k_point_ev": 0.137}, "mean_of_all_stacks": {"electron_barrier_ev": 1.142, "hole_barrier_ev": 3.539, "percent_with_a_gap": 60.0}, "partly_crystallised": false, "strongest_bragg_peak_of_the_cations": 0.212, "mean_atom_of_the_channel_faces": {"bonds_to_insulator_anions": 2.125, "bonds_to_insulator_cations": 0.062, "bonds_along_the_face": 0.0, "share_with_under_four_bonds": 0.0}, "largest_force_left_ev_angstrom": 0.079, "quench_ps": 13.8, "structure_from_learned_potential": {"lattice_angstrom": [[10.99, 0.0, 0.0], [0.0, 10.99, 0.0], [0.0, 0.0, 30.78]], "sites_fractional": [["Si", 0.0253, 0.0327, 0.4461], ["Si", 0.2387, 0.229, 0.4471], ["Si", 0.0323, 0.5242, 0.4575], ["Si", 0.2402, 0.7273, 0.4412], ["Si", 0.5254, 0.0292, 0.4513], ["Si", 0.736, 0.2293, 0.4472], ["Si", 0.5098, 0.5254, 0.4451], ["Si", 0.7253, 0.7255, 0.4435], ["Ge", 0.1224, 0.375, 0.407], ["Si", 0.3815, 0.1258, 0.4033], ["Ge", 0.1243, 0.8775, 0.4039], ["Si", 0.3769, 0.6245, 0.3961], ["Ge", 0.6194, 0.3708, 0.4053], ["Si", 0.8784, 0.1297, 0.4015], ["Ge", 0.6203, 0.8782, 0.404], ["Si", 0.8815, 0.6195, 0.4068], ["Si", 0.0005, 0.2546, 0.3578], ["Ge", 0.2543, 0.0004, 0.3579], ["Si", 0.9978, 0.7488, 0.3592], ["Ge", 0.2468, 0.4947, 0.3567], ["Si", 0.4986, 0.2506, 0.3575], ["Ge", 0.7523, 0.9998, 0.3578], ["Si", 0.501, 0.7546, 0.356], ["Ge", 0.7524, 0.4975, 0.3596], ["Si", 0.1236, 0.1264, 0.3124], ["Si", 0.3764, 0.3736, 0.3124], ["Si", 0.1236, 0.6264, 0.3124], ["Si", 0.3764, 0.8736, 0.3124], ["Si", 0.6236, 0.1264, 0.3124], ["Si", 0.8764, 0.3736, 0.3124], ["Si", 0.6236, 0.6264, 0.3124], ["Si", 0.8764, 0.8736, 0.3124], ["Si", 0.9986, 0.0014, 0.2688], ["Si", 0.2514, 0.2486, 0.2688], ["Si", 0.9986, 0.5014, 0.2688], ["Si", 0.2514, 0.7486, 0.2688], ["Si", 0.4986, 0.0014, 0.2688], ["Si", 0.7514, 0.2486, 0.2688], ["Si", 0.4986, 0.5014, 0.2688], ["Si", 0.7514, 0.7486, 0.2688], ["Ge", 0.1236, 0.3736, 0.2241], ["Si", 0.3764, 0.1264, 0.2241], ["Ge", 0.1236, 0.8736, 0.2241], ["Si", 0.3764, 0.6264, 0.2241], ["Ge", 0.6236, 0.3736, 0.2241], ["Si", 0.8764, 0.1264, 0.2241], ["Ge", 0.6236, 0.8736, 0.2241], ["Si", 0.8764, 0.6264, 0.2241], ["Si", 0.9986, 0.2486, 0.1785], ["Ge", 0.2514, 0.0014, 0.1785], ["Si", 0.9986, 0.7486, 0.1785], ["Ge", 0.2514, 0.5014, 0.1785], ["Si", 0.4986, 0.2486, 0.1785], ["Ge", 0.7514, 0.0014, 0.1785], ["Si", 0.4986, 0.7486, 0.1785], ["Ge", 0.7514, 0.5014, 0.1785], ["Si", 0.1236, 0.1264, 0.1339], ["Si", 0.3764, 0.3736, 0.1339], ["Si", 0.1236, 0.6264, 0.1339], ["Si", 0.3764, 0.8736, 0.1339], ["Si", 0.6236, 0.1264, 0.1339], ["Si", 0.8764, 0.3736, 0.1339], ["Si", 0.6236, 0.6264, 0.1339], ["Si", 0.8764, 0.8736, 0.1339], ["Si", 0.9997, 0.0033, 0.088], ["Si", 0.2479, 0.2538, 0.091], ["Si", 0.999, 0.5009, 0.0876], ["Si", 0.2446, 0.7563, 0.09], ["Si", 0.4998, 0.0015, 0.0887], ["Si", 0.7481, 0.2521, 0.0879], ["Si", 0.4938, 0.508, 0.091], ["Si", 0.7594, 0.7381, 0.0913], ["Ge", 0.1072, 0.3553, 0.043], ["Si", 0.3745, 0.1373, 0.0461], ["Ge", 0.1182, 0.87, 0.0401], ["Si", 0.3753, 0.6387, 0.0475], ["Ge", 0.6075, 0.3785, 0.0454], ["Si", 0.8823, 0.1367, 0.0429], ["Ge", 0.6253, 0.8553, 0.0501], ["Si", 0.8796, 0.6275, 0.0408], ["Si", 0.9959, 0.2301, 0.9798], ["Ge", 0.2395, 0.0323, 0.9956], ["Si", 0.9827, 0.7632, 0.9834], ["Ge", 0.2546, 0.4935, 0.0082], ["Si", 0.477, 0.2707, 0.9976], ["Ge", 0.7638, 0.9731, 0.0066], ["Si", 0.4886, 0.7643, 0.9996], ["Ge", 0.7332, 0.4957, 0.9953], ["O", 0.2305, 0.7958, 0.8674], ["Ga", 0.6414, 0.9865, 0.6224], ["O", 0.4425, 0.7606, 0.7405], ["O", 0.5608, 0.6495, 0.553], ["O", 0.8377, 0.1547, 0.725], ["O", 0.0613, 0.8115, 0.6515], ["Ga", 0.3728, 0.5915, 0.7217], ["Hf", 0.9428, 0.9942, 0.5528], ["O", 0.1052, 0.3796, 0.7979], ["O", 0.7785, 0.3636, 0.9619], ["O", 0.2811, 0.569, 0.7766], ["O", 0.8964, 0.8136, 0.566], ["O", 0.3985, 0.3556, 0.5839], ["O", 0.7694, 0.775, 0.4899], ["Hf", 0.605, 0.6632, 0.8996], ["O", 0.3867, 0.0086, 0.8721], ["Ga", 0.4859, 0.946, 0.5518], ["Hf", 0.2671, 0.1478, 0.879], ["O", 0.7396, 0.5827, 0.9448], ["O", 0.0056, 0.1055, 0.6578], ["O", 0.1118, 0.0257, 0.8777], ["Ga", 0.3234, 0.4108, 0.6377], ["Hf", 0.8253, 0.3503, 0.5483], ["O", 0.8842, 0.8817, 0.9754], ["O", 0.8952, 0.8992, 0.8108], ["O", 0.8448, 0.7026, 0.6903], ["O", 0.0318, 0.5442, 0.8793], ["O", 0.5009, 0.4956, 0.9025], ["O", 0.9591, 0.3693, 0.5975], ["O", 0.8177, 0.9537, 0.6359], ["O", 0.8947, 0.1648, 0.5675], ["O", 0.4817, 0.6761, 0.8418], ["O", 0.5118, 0.8331, 0.9], ["O", 0.6724, 0.0139, 0.9613], ["Ga", 0.8339, 0.0997, 0.6688], ["O", 0.7197, 0.3586, 0.7852], ["Ga", 0.7053, 0.1971, 0.7597], ["O", 0.5521, 0.2319, 0.7445], ["O", 0.9178, 0.5365, 0.7971], ["O", 0.2651, 0.1818, 0.8186], ["Hf", 0.0761, 0.4982, 0.5737], ["O", 0.1343, 0.6324, 0.4574], ["Ga", 0.3766, 0.5559, 0.8249], ["O", 0.0093, 0.3627, 0.9567], ["Hf", 0.4899, 0.9949, 0.9298], ["O", 0.744, 0.7284, 0.7782], ["O", 0.0977, 0.0455, 0.5754], ["O", 0.0325, 0.541, 0.7068], ["Ga", 0.9051, 0.0396, 0.7684], ["O", 0.9622, 0.9864, 0.4905], ["O", 0.3715, 0.3749, 0.9812], ["O", 0.3995, 0.8058, 0.5725], ["O", 0.5436, 0.883, 0.6521], ["O", 0.0524, 0.7246, 0.7926], ["Hf", 0.0676, 0.2088, 0.603], ["O", 0.2659, 0.8795, 0.7925], ["O", 0.2372, 0.6952, 0.7059], ["Ga", 0.3048, 0.3787, 0.5353], ["Ga", 0.8147, 0.4224, 0.8276], ["Ga", 0.0771, 0.3892, 0.857], ["O", 0.2313, 0.5574, 0.9541], ["O", 0.5398, 0.6777, 0.9624], ["Ga", 0.2169, 0.2888, 0.7062], ["O", 0.4076, 0.2723, 0.8923], ["O", 0.8046, 0.2939, 0.4872], ["Hf", 0.549, 0.2475, 0.6074], ["Hf", 0.718, 0.9591, 0.8448], ["O", 0.9973, 0.7906, 0.8731], ["Ga", 0.5873, 0.4856, 0.6772], ["Ga", 0.2927, 0.8447, 0.7332], ["Hf", 0.7392, 0.6952, 0.5473], ["O", 0.1332, 0.1287, 0.4602], ["O", 0.3227, 0.7626, 0.4831], ["Ga", 0.1248, 0.6455, 0.6636], ["O", 0.228, 0.9711, 0.7038], ["Hf", 0.1315, 0.6817, 0.9047], ["O", 0.7321, 0.7819, 0.8679], ["Ga", 0.0765, 0.9584, 0.6831], ["Hf", 0.3256, 0.4304, 0.9153], ["Hf", 0.7244, 0.1751, 0.9233], ["Hf", 0.537, 0.7391, 0.6169], ["Ga", 0.5535, 0.3825, 0.7678], ["O", 0.2069, 0.2718, 0.6467], ["O", 0.7209, 0.6997, 0.6151], ["O", 0.2007, 0.5365, 0.6244], ["O", 0.8103, 0.5324, 0.5471], ["Hf", 0.0966, 0.8903, 0.825], ["O", 0.5533, 0.2069, 0.9589], ["O", 0.0592, 0.0729, 0.7883], ["O", 0.4295, 0.8907, 0.9827], ["O", 0.4644, 0.9818, 0.4954], ["Hf", 0.4016, 0.8483, 0.8416], ["O", 0.184, 0.3164, 0.8945], ["Ga", 0.8818, 0.542, 0.6759], ["O", 0.2649, 0.5465, 0.8701], ["O", 0.3098, 0.283, 0.4883], ["O", 0.558, 0.9066, 0.81], ["O", 0.474, 0.4161, 0.8188], ["O", 0.0879, 0.8308, 0.949], ["O", 0.497, 0.3559, 0.6562], ["O", 0.4786, 0.6065, 0.6566], ["O", 0.9804, 0.6387, 0.952], ["O", 0.7484, 0.4511, 0.6741], ["O", 0.2977, 0.4394, 0.6987], ["O", 0.7659, 0.0917, 0.8008], ["Hf", 0.8841, 0.7815, 0.6309], ["O", 0.2503, 0.5441, 0.5426], ["O", 0.4387, 0.5092, 0.491], ["Ga", 0.8231, 0.814, 0.7332], ["O", 0.9164, 0.3472, 0.8685], ["Hf", 0.8679, 0.7034, 0.8285], ["O", 0.949, 0.9267, 0.7234], ["O", 0.6909, 0.3023, 0.8777], ["O", 0.685, 0.145, 0.642], ["O", 0.0159, 0.4849, 0.5082], ["O", 0.6198, 0.6232, 0.4549], ["O", 0.0984, 0.1138, 0.9722], ["Hf", 0.8905, 0.4798, 0.9214], ["Ga", 0.5907, 0.8235, 0.7587], ["Ga", 0.5403, 0.3539, 0.8701], ["O", 0.6147, 0.0676, 0.8846], ["O", 0.3182, 0.0703, 0.946], ["O", 0.774, 0.555, 0.8648], ["O", 0.1576, 0.3322, 0.5634], ["O", 0.8389, 0.0221, 0.8901], ["O", 0.5279, 0.5161, 0.7337], ["O", 0.6645, 0.3221, 0.5697], ["O", 0.9744, 0.6028, 0.6252], ["Ga", 0.1559, 0.2114, 0.7768], ["O", 0.6371, 0.1249, 0.4629], ["O", 0.9011, 0.1529, 0.947], ["Hf", 0.0869, 0.5566, 0.7697], ["Hf", 0.3866, 0.6578, 0.5291], ["Hf", 0.988, 0.9891, 0.9233], ["O", 0.4999, 0.0792, 0.5887], ["O", 0.6387, 0.8876, 0.5698], ["O", 0.6937, 0.9158, 0.7268]]}, "structure_after_r2scan": {"lattice_angstrom": [[10.99, 0.0, 0.0], [0.0, 10.99, 0.0], [0.0, 0.0, 30.78]], "sites_fractional": [["Si", 0.0227, 0.0288, 0.4504], ["Si", 0.2397, 0.2227, 0.4491], ["Si", 0.0387, 0.5202, 0.457], ["Si", 0.2467, 0.724, 0.4429], ["Si", 0.527, 0.0254, 0.4513], ["Si", 0.7361, 0.2282, 0.4487], ["Si", 0.5148, 0.5251, 0.4425], ["Si", 0.7338, 0.7211, 0.4445], ["Ge", 0.1267, 0.371, 0.4066], ["Si", 0.3819, 0.1225, 0.4035], ["Ge", 0.126, 0.8763, 0.4065], ["Si", 0.3793, 0.6252, 0.3952], ["Ge", 0.623, 0.3687, 0.4044], ["Si", 0.8804, 0.1279, 0.4034], ["Ge", 0.6266, 0.8762, 0.4045], ["Si", 0.887, 0.6169, 0.4058], ["Si", 0.0001, 0.2528, 0.3586], ["Ge", 0.2526, 0.9995, 0.3586], ["Si", 0.0007, 0.7494, 0.3599], ["Ge", 0.2477, 0.4954, 0.3569], ["Si", 0.4983, 0.2492, 0.3579], ["Ge", 0.7541, 0.0016, 0.3583], ["Si", 0.5033, 0.7558, 0.3564], ["Ge", 0.754, 0.4984, 0.3594], ["Si", 0.1236, 0.1264, 0.3124], ["Si", 0.3764, 0.3736, 0.3124], ["Si", 0.1236, 0.6264, 0.3124], ["Si", 0.3764, 0.8736, 0.3124], ["Si", 0.6236, 0.1264, 0.3124], ["Si", 0.8764, 0.3736, 0.3124], ["Si", 0.6236, 0.6264, 0.3124], ["Si", 0.8764, 0.8736, 0.3124], ["Si", 0.9986, 0.0014, 0.2688], ["Si", 0.2514, 0.2486, 0.2688], ["Si", 0.9986, 0.5014, 0.2688], ["Si", 0.2514, 0.7486, 0.2688], ["Si", 0.4986, 0.0014, 0.2688], ["Si", 0.7514, 0.2486, 0.2688], ["Si", 0.4986, 0.5014, 0.2688], ["Si", 0.7514, 0.7486, 0.2688], ["Ge", 0.1236, 0.3736, 0.2241], ["Si", 0.3764, 0.1264, 0.2241], ["Ge", 0.1236, 0.8736, 0.2241], ["Si", 0.3764, 0.6264, 0.2241], ["Ge", 0.6236, 0.3736, 0.2241], ["Si", 0.8764, 0.1264, 0.2241], ["Ge", 0.6236, 0.8736, 0.2241], ["Si", 0.8764, 0.6264, 0.2241], ["Si", 0.9986, 0.2486, 0.1785], ["Ge", 0.2514, 0.0014, 0.1785], ["Si", 0.9986, 0.7486, 0.1785], ["Ge", 0.2514, 0.5014, 0.1785], ["Si", 0.4986, 0.2486, 0.1785], ["Ge", 0.7514, 0.0014, 0.1785], ["Si", 0.4986, 0.7486, 0.1785], ["Ge", 0.7514, 0.5014, 0.1785], ["Si", 0.1236, 0.1264, 0.1339], ["Si", 0.3764, 0.3736, 0.1339], ["Si", 0.1236, 0.6264, 0.1339], ["Si", 0.3764, 0.8736, 0.1339], ["Si", 0.6236, 0.1264, 0.1339], ["Si", 0.8764, 0.3736, 0.1339], ["Si", 0.6236, 0.6264, 0.1339], ["Si", 0.8764, 0.8736, 0.1339], ["Si", 0.9996, 0.0028, 0.0879], ["Si", 0.2467, 0.2548, 0.0917], ["Si", 0.9992, 0.4992, 0.088], ["Si", 0.2433, 0.7567, 0.09], ["Si", 0.4993, 0.9996, 0.0891], ["Si", 0.7472, 0.2519, 0.0883], ["Si", 0.4915, 0.5093, 0.0918], ["Si", 0.7576, 0.7381, 0.0912], ["Ge", 0.1028, 0.3503, 0.0429], ["Si", 0.3676, 0.1309, 0.0477], ["Ge", 0.1137, 0.8657, 0.0391], ["Si", 0.3701, 0.6357, 0.0472], ["Ge", 0.6006, 0.3743, 0.0471], ["Si", 0.8762, 0.1317, 0.0428], ["Ge", 0.6209, 0.8521, 0.0493], ["Si", 0.8765, 0.6223, 0.0406], ["Si", 0.9812, 0.2169, 0.9805], ["Ge", 0.2278, 0.0322, 0.9977], ["Si", 0.9759, 0.7555, 0.9846], ["Ge", 0.247, 0.49, 0.0096], ["Si", 0.4648, 0.2678, 0.0012], ["Ge", 0.7605, 0.969, 0.007], ["Si", 0.483, 0.7594, 0.9995], ["Ge", 0.7265, 0.4897, 0.998], ["O", 0.2246, 0.7816, 0.8687], ["Ga", 0.6482, 0.9755, 0.62], ["O", 0.4388, 0.7403, 0.7417], ["O", 0.5741, 0.6339, 0.5535], ["O", 0.824, 0.143, 0.7304], ["O", 0.0673, 0.8005, 0.6534], ["Ga", 0.3652, 0.5726, 0.7257], ["Hf", 0.9307, 0.9802, 0.5582], ["O", 0.0943, 0.354, 0.8019], ["O", 0.7587, 0.3529, 0.9626], ["O", 0.2726, 0.5478, 0.7782], ["O", 0.907, 0.792, 0.5694], ["O", 0.3937, 0.3318, 0.5873], ["O", 0.7787, 0.7584, 0.4919], ["Hf", 0.5994, 0.6518, 0.9002], ["O", 0.3793, 0.9983, 0.8752], ["Ga", 0.4944, 0.9314, 0.5508], ["Hf", 0.2526, 0.1325, 0.8804], ["O", 0.729, 0.5736, 0.947], ["O", 0.005, 0.1024, 0.6616], ["O", 0.1049, 0.0078, 0.8771], ["Ga", 0.3196, 0.3945, 0.6396], ["Hf", 0.8206, 0.3331, 0.5533], ["O", 0.8764, 0.8743, 0.9757], ["O", 0.9019, 0.8605, 0.7954], ["O", 0.8529, 0.6923, 0.695], ["O", 0.0216, 0.527, 0.8813], ["O", 0.4888, 0.4832, 0.9038], ["O", 0.9567, 0.3574, 0.602], ["O", 0.8297, 0.9504, 0.6277], ["O", 0.8885, 0.1572, 0.5691], ["O", 0.4674, 0.6672, 0.8468], ["O", 0.5335, 0.8445, 0.8976], ["O", 0.67, 0.0192, 0.9626], ["Ga", 0.8356, 0.0712, 0.6758], ["O", 0.7089, 0.3359, 0.7874], ["Ga", 0.6883, 0.1707, 0.7655], ["O", 0.536, 0.2098, 0.7499], ["O", 0.9063, 0.5118, 0.8001], ["O", 0.2571, 0.1599, 0.8195], ["Hf", 0.066, 0.4868, 0.5751], ["O", 0.1383, 0.6293, 0.4554], ["Ga", 0.3659, 0.5451, 0.8274], ["O", 0.9904, 0.3532, 0.9595], ["Hf", 0.4828, 0.9984, 0.9325], ["O", 0.7284, 0.701, 0.7791], ["O", 0.0855, 0.0302, 0.5797], ["O", 0.0309, 0.5197, 0.709], ["Ga", 0.8913, 0.0237, 0.77], ["O", 0.9583, 0.9832, 0.4945], ["O", 0.3615, 0.3698, 0.9831], ["O", 0.411, 0.7917, 0.5719], ["O", 0.5551, 0.8693, 0.6504], ["O", 0.0578, 0.6952, 0.7934], ["Hf", 0.0617, 0.197, 0.6064], ["O", 0.2621, 0.8618, 0.7932], ["O", 0.2408, 0.6798, 0.7047], ["Ga", 0.2969, 0.3599, 0.54], ["Ga", 0.7946, 0.3984, 0.8328], ["Ga", 0.0629, 0.3702, 0.8606], ["O", 0.2206, 0.5483, 0.9547], ["O", 0.5269, 0.6753, 0.9602], ["Ga", 0.2104, 0.2756, 0.7085], ["O", 0.3949, 0.26, 0.8926], ["O", 0.7973, 0.2907, 0.4904], ["Hf", 0.5507, 0.2292, 0.6126], ["Hf", 0.6847, 0.944, 0.8541], ["O", 0.9892, 0.7698, 0.8695], ["Ga", 0.5841, 0.4717, 0.6781], ["Ga", 0.2916, 0.8266, 0.7338], ["Hf", 0.7548, 0.68, 0.5506], ["O", 0.132, 0.1257, 0.4622], ["O", 0.3274, 0.7496, 0.4858], ["Ga", 0.1237, 0.6283, 0.6654], ["O", 0.2248, 0.9577, 0.7076], ["Hf", 0.1208, 0.6686, 0.9051], ["O", 0.7266, 0.7623, 0.8669], ["Ga", 0.0775, 0.9512, 0.6837], ["Hf", 0.3143, 0.4171, 0.9169], ["Hf", 0.7104, 0.1903, 0.9294], ["Hf", 0.5444, 0.7233, 0.6169], ["Ga", 0.5452, 0.3652, 0.7687], ["O", 0.2036, 0.2568, 0.6489], ["O", 0.7285, 0.6898, 0.6175], ["O", 0.1947, 0.5174, 0.6253], ["O", 0.8348, 0.5188, 0.5524], ["Hf", 0.0907, 0.8681, 0.8235], ["O", 0.5383, 0.2055, 0.9611], ["O", 0.0485, 0.0515, 0.7881], ["O", 0.4254, 0.8858, 0.9818], ["O", 0.4674, 0.974, 0.4949], ["Hf", 0.3924, 0.8403, 0.8437], ["O", 0.1709, 0.2993, 0.898], ["Ga", 0.8795, 0.5304, 0.6789], ["O", 0.2521, 0.5302, 0.8711], ["O", 0.3115, 0.2768, 0.4899], ["O", 0.5444, 0.8913, 0.8094], ["O", 0.4663, 0.409, 0.8191], ["O", 0.0777, 0.8192, 0.9478], ["O", 0.494, 0.3376, 0.66], ["O", 0.4822, 0.5889, 0.6535], ["O", 0.9705, 0.63, 0.9523], ["O", 0.7453, 0.4419, 0.675], ["O", 0.2932, 0.4237, 0.7002], ["O", 0.7503, 0.0592, 0.805], ["Hf", 0.889, 0.7743, 0.6361], ["O", 0.2582, 0.5283, 0.5447], ["O", 0.4475, 0.5063, 0.4883], ["Ga", 0.8242, 0.8005, 0.7395], ["O", 0.9032, 0.3317, 0.8733], ["Hf", 0.8564, 0.6802, 0.8281], ["O", 0.9252, 0.9327, 0.7126], ["O", 0.6792, 0.3003, 0.8772], ["O", 0.6861, 0.1264, 0.6464], ["O", 0.027, 0.4797, 0.507], ["O", 0.6254, 0.6213, 0.4511], ["O", 0.0874, 0.1065, 0.9725], ["Hf", 0.8822, 0.4728, 0.9241], ["Ga", 0.5876, 0.8019, 0.7605], ["Ga", 0.525, 0.3431, 0.8704], ["O", 0.6067, 0.0774, 0.8886], ["O", 0.3072, 0.0667, 0.9478], ["O", 0.7617, 0.5398, 0.8669], ["O", 0.1474, 0.3185, 0.5641], ["O", 0.8405, 0.9808, 0.8848], ["O", 0.5214, 0.4987, 0.7342], ["O", 0.6604, 0.3162, 0.5757], ["O", 0.9741, 0.593, 0.6287], ["Ga", 0.1461, 0.1914, 0.7787], ["O", 0.6355, 0.1238, 0.4623], ["O", 0.8895, 0.1419, 0.9441], ["Hf", 0.076, 0.5284, 0.7728], ["Hf", 0.395, 0.6396, 0.5304], ["Hf", 0.9775, 0.9763, 0.9225], ["O", 0.5071, 0.065, 0.5879], ["O", 0.6514, 0.8789, 0.5668], ["O", 0.6909, 0.8954, 0.7286]]}, "definitions": "The barrier for holes is the channel's valence edge less the insulator's, and that for electrons is the insulator's conduction edge less the channel's. By our own rule, the glass's valence edge passes over one filled level for every 20 anions, which in oxides usually puts it 0.2 to 0.7 eV under the highest, and with nitrogen can put it further. Its conduction edge passes over up to as many empty levels that are spread over fewer than ten atoms.", "run_times": ["r²SCAN and HSE06 on the channel's crystal in our DFT code (8 atoms): 120 s on 16 vCPUs (Intel Xeon).", "melt, quench and vibrations of the glass with PET-MAD, 6 runs (110 atoms): 1,076 to 1,685 s each on 4 vCPUs (Intel Xeon).", "r²SCAN relaxation of the glass in our DFT code, 6 runs (110 atoms): 216 to 539 s each on 16 vCPUs (AMD EPYC).", "levels of the glass in our DFT code, once with HSE06 and twice with dielectric-dependent PBE0, 6 runs (110 atoms): 463 to 854 s each on 16 vCPUs (AMD EPYC, Intel Xeon).", "melt and quench of the insulator on the channel with PET-MAD, 10 runs (225 atoms): 905 to 1,624 s each on 16 vCPUs (AMD EPYC, Intel Xeon).", "r²SCAN relaxation of the stack in our DFT code, 10 runs (225 atoms): 192 to 429 s each on 16 vCPUs (AMD EPYC, Intel Xeon)."]}